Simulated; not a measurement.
{"formula": "ScCoIr2B", "space_group": "P4/mmm", "property": "magnetic ground state among collinear orders", "method": {"name": "r²SCAN", "program": "dft", "known_error": "On metals of V to Ni other than oxides and halides in our tests, it told rightly whether a magnet has a net moment or is an antiferromagnet in 82 of 96, made strong magnets' net moments 14% too large on average, and gave moments to 13 of 22 that have no magnetic order. Its competing phases and elements may have used any of our builds. Put on one zero, their energies agreed within 0.13 meV per atom in nine of ten, but about one magnetic run in fifty ended in another state."}, "notes": ["The moments are spins alone, and a site's is that within a sphere whose radius is about 0.4 of its atom's shortest bond.", "The values with spin–orbit coupling rest on a further run, with no atom moved and the spins started along c. All the others leave it out.", "Moments that are too large can reverse the polarisation's sign, as they do in iron.", "r²SCAN puts the magnetic metals Cr, Fe and Co too low in energy beside many of their compounds, so one that has been made can seem unstable, most of all where that element is among its competing phases.", "In our tests r²SCAN made most magnetic metals' net moments too large, a few by over half. A weak moment can be several times too large, and even a large one may not be real."], "caution": "Some of these results are doubtful; see the notes after them.", "structure": {"cell": {"a": 4.095, "c": 3.973}, "sites": [["Sc", "1a", 0, 0, 0], ["Co", "1c", 0.5, 0.5, 0], ["Ir", "2e", 0, 0.5, 0.5], ["B", "1d", 0.5, 0.5, 0.5]], "relaxed_in": "r²SCAN", "starting_structure": "a calculated one from the Alexandria database"}, "values": {"magnetic_order": "ferromagnetic", "kind_of_order_is_decided_in_this_method": true, "net_moment_μB_per_formula_unit": 1.51, "magnetisation_T": 0.26, "site_moments_μB": {"Sc": -0.12, "Co": 1.54, "Ir": 0.11, "B": -0.03}, "spin_polarisation_at_fermi_level_percent": -12, "with_spin_orbit": {"sizes_of_spin_moments_μB": {"Co": 1.51}, "net_spin_moment_μB_per_formula_unit": 1.45}, "without_it_on_the_same_k_points": {"sizes_of_spin_moments_μB": {"Co": 1.51}, "net_spin_moment_μB_per_formula_unit": 1.45}, "list_of_orders": [{"order": "parallel spins", "energy_meV_per_magnetic_atom": 0}, {"order": "spins opposed in none of the Co–Co pairs at 3.97 Å and 1/4 at 4.10 Å", "energy_meV_per_magnetic_atom": 9.0}, {"order": "spins opposed in none of the Co–Co pairs at 3.97 Å and half at 4.10 Å", "energy_meV_per_magnetic_atom": 19.2}, {"order": "spins opposed in all of the Co–Co pairs at 3.97 Å and half at 4.10 Å", "energy_meV_per_magnetic_atom": 41}]}, "ground_state": {"method": "r²SCAN", "program": "dft", "energy_above_hull_meV_per_atom": 92}, "notes_on_the_results": {"notes": ["By their coarse meshes of k-points, the list's energies can be several meV off.", "The polarisation is averaged over about 0.1 eV, and is negative since it favours the minority spin.", "This is the lowest state found from eight collinear starts. The list's distances and energies, per Co, are from rougher runs with fewer k-points, on the structure relaxed from parallel spins. With the two compared states relaxed and with the full k-points, the best other state of short period (spins opposed in none of the pairs at 3.97 Å and half at 4.10 Å) lies 19.5 meV per Co higher. An order that turns over less often, as with two layers up and two down, or unevenly, as with one spin in four, lies closer to parallel spins, at +7.7 meV per Co with the full k-points, but isn't counted as the best other state. The list leaves out further states, from +70 up."]}}